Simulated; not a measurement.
{"title": "Selective deposition: a molecule's loss from a full layer of SiMe₂(nBu)(NMe₂) [butyl(dimethylamino)dimethylsilane] on bare Cu(111), by H₂ [hydrogen]", "notation": "A star marks what is bound to the surface. Where an atom or a bond is called the face's, it may be the layer's.", "scope": "Only a few sorts of loss were searched, and “the by-product” is whatever leaves the layer. The co-reactant has to react within the layer. Any that splits elsewhere on the metal and diffuses in is left out. No other isomer of what leaves was searched.", "series": [{"series": "Selective deposition: a molecule's loss from a layer of SiMe₂(nBu)(NMe₂) [butyl(dimethylamino)dimethylsilane] on each surface, by H₂ [hydrogen]", "what_changes": "the surface"}, {"series": "Selective deposition: a molecule's loss from a layer of each inhibitor on bare Cu(111), by H₂ [hydrogen]", "what_changes": "the inhibitor"}, {"series": "Selective deposition: a molecule's loss from a layer of SiMe₂(nBu)(NMe₂) [butyl(dimethylamino)dimethylsilane] on bare Cu(111), by each co-reactant", "what_changes": "the co-reactant"}], "method": {"slab": "The slab was cut from the bulk crystal, with 4 atomic layers. The lowest 2 are held at the bulk's places. Its pattern was then repeated in a wider cell. It carries a layer of SiC₈H₂₀N from SiMe₂(nBu)(NMe₂), held by C–Cu and N–Cu bonds (SiMe₂(nBu)(NMe₂) → SiC₈H₂₀N* + ½ H₂), with 2 in the cell, or 1.3 per nm². Learned potentials proposed that packing, and it's full by our own criterion. For each sort of loss up to three molecules were tried, from the half that the potential finds better held (or the nearest pairs, for a disulfide), and the easiest is given. A weaker one may go sooner, and the last ones later. For this record DFT relaxed all but the 54 held atoms of the slab's 168 (Cu₁₀₈Si₂C₁₆H₄₀N₂), in a periodic cell of 13.08 by 13.08 Å at 120° (1.48 nm²) that is 27.5 Å high.", "dft": "Plane-wave PAW DFT, with a cutoff of 510 eV (around which the plane waves fade out), a 2×2 mesh of k-points shifted from Γ by 0.5 and 0.5 of a step, Gaussian smearing of 0.2 eV and a dipole correction. Each gas is one molecule in a box, at the same cutoff. Structures were converged on r²SCAN+rVV10's own forces, to 0.03 eV/Å unless a doubt says otherwise, by our optimiser, in which a learned potential only chooses the next point. Each energy is then a single point with a search for lower electronic states, magnetic ones included. The values in optB88-vdW, rev-vdW-DF2 and RPBE are such single points on r²SCAN+rVV10's structures, and not those methods' own minima or saddles. RPBE has no dispersion term, so can put a state that dispersion binds, as it does a large adsorbed molecule, far too high.", "search_for_poses": "The bound state is the lowest unreacted one that the searches for reactions met, so only places near the reacting sites were tried.", "search_for_reactions": "The sorts of reaction were chosen by rule, from the molecule's groups and the face's sites. Each was searched with the potential PET-MAD (PET-MAD-S 1.6, learned from r²SCAN without spin), with D3(BJ) added, from many docked starts at a few sites of each kind, by climbing from half-made bonds and by driving them. DFT followed the likeliest paths of the likeliest sorts, going by their tops and by how firmly their products are held. A product is its own path's, and a lower one may lie at another site. A saddle has a negative curvature in DFT, and was followed down on both sides. No barrier was searched for between the gas, the bound state and a path's own start. A lower path, or another reaction altogether, may exist.", "warnings": "The optimiser's points go through the program's interface for dynamics, which can warn of a trajectory's energy whenever the search jumps to an unrelated structure. A real change of electronic state at a given structure shows against its single point, and is then listed as a doubt.", "states": "All of these are r²SCAN+rVV10's, unless a key names another method. An atom's number is its place in the cell, and a bonded neighbour is any atom within about 1.3 times the sum of the covalent radii, which at a saddle can be a mere contact. Energies count from the surface before the step, with any arriving gas far away. An imaginary wavenumber is from DFT's curvature along a direction that the optimiser's model gave, so its size is a lower limit. Where a molecule has no bound empty level, its LUMO is a state of its box. A d band's centre is taken from 10 eV below the Fermi level to 5 eV above. The dipole is the whole cell's, and is positive where its positive end is on top. Lists of vibrations hold the other atoms still, and so can give a smaller imaginary one. Positions are those of the molecule and the atoms that hold it, with the vacuum along +z."}, "known_errors": ["This method's transition states missed our check against measurements: r²SCAN+rVV10 put 18 of 19, mostly of small molecules on silicon and metals, lower against the gas than experiments do, and was off by 0.38 eV on average (76% of their mean size, or 3.7 decades in a rate at 250 °C), and rev-vdW-DF2 by 0.30 eV (59%). A second check judged r²SCAN+rVV10's mean errors by pass marks that we fixed beforehand. Its measurements are mostly of small molecules, and its desorptions mostly of weakly bound ones, near 200 K. The 55 free-energy barriers to desorption from metals were 22% off, mostly too high, which passes, but is no better than guessing one value for all (rev-vdW-DF2 was 30% off, mostly too low, and misses). Without Au and Ag r²SCAN+rVV10's error is 32%, which would miss. The 31 on bare oxides and graphite were 18% off, which passes (rev-vdW-DF2 was 29% off, and misses). The 20 prefactors of desorption were 1.5 decades off, mostly too high, which only just passes, but is no better than guessing one value for all. The 16 free-energy barriers to a first reaction on metals were 26% off, mostly too low, which misses (rev-vdW-DF2 was 26% off, mostly too low, and misses). The 14 free-energy barriers to a layer's decomposition on metals were 51% off, mostly too high, which misses, and is no better than guessing one value for all (rev-vdW-DF2 was 50% off, and misses). The worst was four times too high, in a perfect layer that left its fragments no free site, and 3 more layers gave no value. The 10 chances that a precursor reacts at a collision were 4.2 decades off, too high in 8, which misses, and is no better than guessing one value for all (rev-vdW-DF2 was 4.0 decades off, too high in 8, and misses). About half of those references are our estimates from the dose that saturates a face, whereas the calculation is for its best site. The 12 chances that H₂ or CH₄ reacts at a collision with a metal were 1.6 decades off, too high in 12, which passes (rev-vdW-DF2 was 1.0 decades off, too high in 10, and passes). The 43 full layers' densities were 27% off, which misses. On metals the outcome was right for 42 of 43 molecules that react on heating, and 18 of 27 that leave whole, which misses. Another 5 of its slowest cases hadn't ended. No rate was checked for a precursor of Mo, Ru or Hf, on a native oxide, or for any precursor on a layer.", "Outside the rates, energies are electronic ones, extrapolated to no smearing, with no zero-point, thermal or entropy terms and no spin–orbit coupling. They hold for this slab and coverage, and the slab's size wasn't varied for this case.", "The layer is one small, perfect patch, and its neighbours' rearranging adds noise to every energy. A molecule beside a gap, a step or an earlier loss may go much sooner. One that has made further bonds to the face or to its neighbours, which this layer leaves out, may go much later.", "These are calculated steps on ideal slabs, and no forecast of whether or where a film grows, even where the methods agree. A rule that we built on such steps called 22 of 50 published cases of selective deposition rightly (44%), where always saying “no selectivity” gets 25."], "binding": {"value": {"quantity": "adsorption energy, which is negative where it binds. With its sign turned it's the barrier to desorption, if none lies in the way of adsorption"}, "held_by": "no bond or hydrogen bond, going by distances", "shortest_distances_Å": {"its H to the face's Cu": 3.18}, "states": {"the surface alone": {"bonded_neighbours_Å": {"Cu103": "9 Cu at 2.50 to 2.52", "Cu106": "9 Cu at 2.48 to 2.52"}, "bader_charges_e": {"Cu103": -0.04, "Cu106": -0.04}, "work_function_eV": 3.42, "d_band_centres_from_the_fermi_level_eV": {"Cu103": -2.7, "Cu106": -2.68}, "dipole_e_Å": 1.25}, "the free molecule": {"bonded_neighbours_Å": {"H169": "H170 0.74"}, "bader_charges_e": {"H169": 0.0}, "homo_lumo_gap_eV": {"r²SCAN+rVV10": 10.91}}, "the bound molecule": {"bonded_neighbours_Å": {"Cu103": "9 Cu at 2.49 to 2.52", "Cu106": "9 Cu at 2.48 to 2.52", "H169": "H170 0.75"}, "bader_charges_e": {"Cu103": -0.04, "Cu106": -0.04, "H169": 0.01, "sum over the atoms from the gas": -0.02}, "work_function_eV": 3.42, "dipole_e_Å": 1.25}}, "vibrations": {"method": "r²SCAN+rVV10, harmonic, with imaginary wavenumbers written as negative", "moving_atoms": "H2", "zero_point_energy_less_the_reactants_eV": 0.05, "wavenumbers_per_cm": [4332, 266, 228, 131, 123, 102]}, "positions_Å": "Cu103 5.08 11.31 12.13; Cu106 5.08 8.79 12.14; H169 4.90 9.73 15.17; H170 4.85 9.81 15.91"}, "reactions": [{"sort": "the group's replacement by the co-reactant", "equation": "C₈H₂₀NSi* + H₂ → SiMe₂(nBu)(NMe₂) + H*", "reacting_bonds": {"where_the_path's_search_began": "at a Cu atom bonded to one C and nine Cu, for the first molecule that was tried", "bonds_to_form": ["H170–C114"], "bonds_to_break": ["H169–H170"], "pairs_that_the_search_drew_together": ["H169–Cu82"], "bonds_free_to_break_or_stay": ["C114–Cu82", "C114–Cu100", "C114–Cu104", "N131–Cu99"]}, "outcome": "Two saddles were found on the path.", "values": [{"quantity": "barrier, from the bound molecule to the highest saddle"}, {"quantity": "energy of the highest saddle, from the reactants apart", "eV": {"optB88-vdW": 0.75, "rev-vdW-DF2": 0.65, "RPBE": 0.88}}, {"quantity": "largest rise to a saddle on the path itself, between the two states that give it in r²SCAN+rVV10", "definition": "The energy of saddle 2 less that of intermediate 1. It's the path's largest rise from a minimum to a later saddle.", "eV": {"r²SCAN+rVV10": 1.13, "optB88-vdW": 0.91, "rev-vdW-DF2": 0.95, "RPBE": 0.94}, "agreement": "The slab's 3 methods with dispersion span 0.22 eV, or 19% of r²SCAN+rVV10's value."}, {"quantity": "reaction energy with all the products on the surface, from the reactants apart", "eV": {"r²SCAN+rVV10": -0.92, "optB88-vdW": -0.99, "rev-vdW-DF2": -0.92, "RPBE": -1.16}, "agreement": "The slab's 3 methods with dispersion agree on the sign, and span 0.07 eV, or 8% of r²SCAN+rVV10's value. RPBE, without dispersion, has the same sign as r²SCAN+rVV10."}, {"quantity": "reaction energy with the by-product in the gas, from the reactants apart", "eV": {"r²SCAN+rVV10": 0.43, "optB88-vdW": 0.46, "rev-vdW-DF2": 0.2, "RPBE": -2.06}, "agreement": "The slab's 3 methods with dispersion agree on the sign, and span 0.26 eV, or 60% of r²SCAN+rVV10's value. RPBE, without dispersion, has the opposite sign to r²SCAN+rVV10."}, {"quantity": "desorption energy of the by-product, which includes the surface's relaxation afterwards, with no barrier searched for"}], "notes": ["Where two minima follow each other on the path, the saddle between them wasn't located. They can differ in conformation or in bonding."], "states": [{"state": "the path's start", "is": "a minimum", "energy_eV": 0.25, "lengths_Å": {"H170–C114": 3.81, "H169–H170": 0.79, "H169–Cu82": 4.43, "C114–Cu82": 2.13, "C114–Cu100": 2.27, "C114–Cu104": 2.34, "N131–Cu99": 2.29}, "other_bonds_since_the_reactants": "Cu85–H169 and Cu85–H170 formed"}, {"state": "saddle 1", "is": "a saddle", "energy_eV": 0.48, "lengths_Å": {"H170–C114": 3.28, "H169–H170": 0.96, "H169–Cu82": 3.48, "C114–Cu82": 2.13, "C114–Cu100": 2.24, "C114–Cu104": 2.47, "N131–Cu99": 2.29}, "angles_deg": {"H169–H170–C114": 72, "Cu82–C114–H170": 91, "Cu100–C114–H170": 98, "Cu104–C114–H170": 37}, "imaginary_wavenumber_per_cm": 522, "bonded_neighbours_Å": {"Cu82": "C114 2.13, 9 Cu at 2.49 to 2.57", "Cu99": "N131 2.29, 9 Cu at 2.49 to 2.67", "Cu100": "C114 2.24, 9 Cu at 2.49 to 2.61", "Cu104": "9 Cu at 2.51 to 2.59", "C114": "H116 1.10, H115 1.12, Si109 1.86, Cu82 2.13, Cu100 2.24", "N131": "C130 1.47, C132 1.47, Si109 1.80, Cu99 2.29", "H169": "H170 0.96, Cu85 1.67", "H170": "H169 0.96, Cu85 1.70"}, "bader_charges_e": {"Cu82": 0.13, "Cu99": 0.14, "Cu100": 0.11, "Cu104": 0.16, "N131": -1.43, "H169": -0.09, "H170": -0.08}, "work_function_eV": 3.4, "dipole_e_Å": 1.28, "other_bonds_since_the_reactants": "Cu85–H169 and Cu85–H170 formed"}, {"state": "intermediate 1", "is": "a minimum", "lengths_Å": {"H170–C114": 3.26, "H169–H170": 2.65, "H169–Cu82": 3.93, "C114–Cu82": 2.12, "C114–Cu100": 2.25, "C114–Cu104": 2.4, "N131–Cu99": 2.28}, "bonded_neighbours_Å": {"Cu82": "C114 2.12, 9 Cu at 2.50 to 2.57", "Cu99": "N131 2.28, 9 Cu at 2.49 to 2.67", "Cu100": "C114 2.25, 9 Cu at 2.48 to 2.61", "Cu104": "H170 1.76, 9 Cu at 2.50 to 2.60", "C114": "H116 1.10, H115 1.12, Si109 1.86, Cu82 2.12, Cu100 2.25", "N131": "C130 1.47, C132 1.48, Si109 1.80, Cu99 2.28", "H169": "Cu87 1.70, Cu84 1.72, Cu85 1.74", "H170": "Cu105 1.68, Cu85 1.74, Cu104 1.76"}, "bader_charges_e": {"Cu82": 0.13, "Cu99": 0.15, "Cu100": 0.1, "Cu104": 0.19, "C114": -1.12, "N131": -1.43, "H169": -0.31, "H170": -0.31}, "work_function_eV": 3.45, "dipole_e_Å": 1.23, "other_bonds_since_the_reactants": "Cu84–H169, Cu85–H169, Cu85–H170, Cu87–H169, Cu104–H170 and Cu105–H170 formed"}, {"state": "intermediate 2", "is": "a minimum", "energy_eV": -0.32, "lengths_Å": {"H170–C114": 3.14, "H169–H170": 2.96, "H169–Cu82": 1.75, "C114–Cu82": 3.21, "C114–Cu100": 2.01, "C114–Cu104": 3.19, "N131–Cu99": 2.28}, "other_bonds_since_the_reactants": "Cu84–H169, Cu101–H170, Cu104–H169, Cu104–H170 and Cu105–H170 formed"}, {"state": "saddle 2", "is": "a saddle", "lengths_Å": {"H170–C114": 1.64, "H169–H170": 2.64, "H169–Cu82": 1.74, "C114–Cu82": 3.39, "C114–Cu100": 2.18, "C114–Cu104": 3.2, "N131–Cu99": 2.29}, "angles_deg": {"H169–H170–C114": 86, "Cu82–C114–H170": 68, "Cu100–C114–H170": 47, "Cu104–C114–H170": 29}, "imaginary_wavenumber_per_cm": 999, "bonded_neighbours_Å": {"Cu82": "H169 1.74, 9 Cu at 2.46 to 2.61", "Cu99": "N131 2.29, 9 Cu at 2.52 to 2.65", "Cu100": "H170 1.61, C114 2.18, 9 Cu at 2.53 to 2.68", "Cu104": "H169 1.73, 9 Cu at 2.50 to 2.58", "C114": "H115 1.10, H116 1.10, Si109 1.86, Cu100 2.18", "N131": "C130 1.47, C132 1.47, Si109 1.79, Cu99 2.29", "H169": "Cu84 1.68, Cu104 1.73, Cu82 1.74", "H170": "Cu100 1.61, Cu101 1.84"}, "bader_charges_e": {"Cu82": 0.08, "Cu99": 0.13, "Cu100": 0.17, "Cu104": 0.12, "C114": -0.95, "N131": -1.43, "H169": -0.31, "H170": -0.09}, "work_function_eV": 3.47, "dipole_e_Å": 1.21, "other_bonds_since_the_reactants": "Cu84–H169 and Cu101–H170 formed"}, {"state": "the path's end", "is": "a minimum", "energy_eV": -0.92, "lengths_Å": {"H169–H170": 2.66, "H169–Cu82": 1.73, "C114–Cu82": 3.95, "C114–Cu100": 3.57, "C114–Cu104": 3.91, "N131–Cu99": 2.76}, "bonded_neighbours_Å": {"Cu82": "H169 1.73, 9 Cu at 2.50 to 2.55", "Cu99": "9 Cu at 2.51 to 2.61", "Cu100": "9 Cu at 2.47 to 2.55", "Cu104": "H169 1.72, 9 Cu at 2.51 to 2.55", "C114": "H115 1.09, H116 1.09, H170 1.10, Si109 1.86", "N131": "C130 1.46, C132 1.46, Si109 1.77", "H169": "Cu84 1.72, Cu104 1.72, Cu82 1.73", "H170": "C114 1.10"}, "bader_charges_e": {"Cu82": 0.08, "Cu99": 0.07, "Cu100": -0.03, "Cu104": 0.07, "C114": -0.76, "N131": -1.45, "H169": -0.3, "H170": 0.01}, "work_function_eV": 3.61, "other_bonds_since_the_reactants": "Cu84–H169 and Cu104–H169 formed"}, {"state": "the surface after the step", "is": "a minimum", "lengths_Å": {"H169–Cu82": 1.73}, "bonded_neighbours_Å": {"Cu82": "H169 1.73, 9 Cu at 2.50 to 2.56", "Cu99": "9 Cu at 2.49 to 2.52", "Cu100": "9 Cu at 2.48 to 2.54", "Cu104": "H169 1.73, 9 Cu at 2.50 to 2.55", "H169": "Cu104 1.73, Cu84 1.73, Cu82 1.73"}, "bader_charges_e": {"Cu82": 0.08, "Cu99": -0.04, "Cu100": -0.04, "Cu104": 0.07, "H169": -0.3}, "work_function_eV": 3.93, "dipole_e_Å": 0.84, "other_bonds_since_the_reactants": "Cu84–H169 and Cu104–H169 formed"}, {"state": "the leaving gas", "is": "a molecule of SiC₈H₂₁N", "lengths_Å": {"H170–C114": 1.09}, "bonded_neighbours_Å": {"C114": "H115 1.09, H170 1.09, H116 1.09, Si109 1.87", "N131": "C132 1.44, C130 1.45, Si109 1.73", "H170": "C114 1.09"}, "bader_charges_e": {"C114": -0.72, "N131": -1.53, "H170": -0.01}, "homo_lumo_gap_eV": {"r²SCAN+rVV10": 4.68}}], "vibrations_at_its_top": {"method": "r²SCAN+rVV10, harmonic, with imaginary wavenumbers written as negative", "moving_atoms": "C8H22CuNSi", "zero_point_energy_less_the_reactants_eV": 0.06, "wavenumbers_per_cm": [3101, 3100, 3084, 3074, 3065, 3054, 3046, 3039, 3020, 3009, 3004, 2999, 2995, 2989, 2987, 2985, 2944, 2940, 2927, 2892, 1489, 1485, 1482, 1476, 1471, 1469, 1457, 1453, 1449, 1444, 1439, 1434, 1414, 1410, 1389, 1369, 1362, 1328, 1311, 1296, 1260, 1245, 1218, 1206, 1171, 1162, 1133, 1102, 1093, 1064, 1042, 1031, 1025, 1008, 962, 947, 929, 893, 876, 810, 805, 772, 754, 728, 702, 678, 655, 614, 597, 462, 425, 413, 389, 379, 338, 314, 291, 270, 261, 241, 226, 211, 208, 196, 175, 167, 162, 154, 150, 125, 118, 109, 104, 86, 71, 58, 49, 44, -1008]}, "positions_Å": {"saddle 2": "Cu82 -1.45 4.96 12.14; Cu84 0.73 3.75 12.15; Cu99 -3.69 6.29 12.36; Cu100 -1.49 7.53 12.37; Cu101 0.74 8.76 12.11; Cu104 0.75 6.26 12.17; Si109 -2.37 6.22 15.34; C110 -2.42 6.75 17.14; H111 -2.54 7.83 17.27; H112 -3.22 6.25 17.69; H113 -1.48 6.47 17.62; C114 -1.14 7.35 14.51; H115 -1.32 8.37 14.86; H116 -0.17 7.06 14.93; C117 0.81 1.82 15.92; C118 -0.59 2.35 15.68; C119 -0.69 3.87 15.75; C120 -2.07 4.37 15.33; H121 1.19 2.11 16.90; H122 1.50 2.22 15.17; H123 0.85 0.73 15.85; H124 -1.30 1.90 16.39; H125 -0.93 2.03 14.68; H126 0.08 4.30 15.10; H127 -0.45 4.21 16.77; H128 -2.31 3.96 14.34; H129 -2.82 3.95 16.01; C130 -4.99 5.51 15.08; N131 -3.99 6.49 14.62; C132 -4.49 7.83 14.97; H133 -5.12 5.53 16.18; H134 -4.71 4.50 14.77; H135 -5.96 5.74 14.63; H136 -3.78 8.60 14.65; H137 -4.67 7.93 16.05; H138 -5.44 8.03 14.45; H169 0.02 4.97 13.06; H170 -0.13 7.60 13.24", "the surface after the step": "Cu82 -1.46 5.02 12.19; Cu84 0.71 3.77 12.18; Cu99 -3.65 6.27 12.13; Cu100 -1.48 7.55 12.12; Cu104 0.71 6.27 12.18; H169 -0.01 5.02 13.13"}}], "run_times": ["r²SCAN+rVV10 relaxation, with the learned potential PET-MAD choosing the steps, 6 runs (139 to 170 atoms): 337 to 965 s each on 16 vCPUs (AMD EPYC, Intel Xeon).", "r²SCAN+rVV10 single point, with a search for lower electronic states, 12 runs (139 to 170 atoms): 1,195 to 3,355 s each on 16 vCPUs (AMD EPYC, Intel Xeon).", "r²SCAN+rVV10 relaxation of a molecule in the DFT code, with the learned potential PET-MAD choosing the steps, 2 runs (2 to 31 atoms): 15 to 112 s each on 8 vCPUs (AMD EPYC, Intel Xeon).", "r²SCAN+rVV10 single point of a molecule in the DFT code, with a search for lower electronic states, 2 runs (2 to 31 atoms): 15 to 104 s each on 8 vCPUs (AMD EPYC, Intel Xeon).", "search for the step's paths with the learned potential PET-MAD and D3(BJ) (170 atoms): 5,425 s on 32 vCPUs (Intel Xeon).", "r²SCAN+rVV10 search for saddles and their ends in the DFT code, with the learned potential PET-MAD choosing the steps (170 atoms): 16,044 s on 16 vCPUs (Intel Xeon).", "anneals by molecular dynamics, and relaxations with a learned potential, and not DFT (139 atoms): 48 s on one shared H100.", "rev-vdW-DF2 single point of a molecule in the DFT code, with a search for lower electronic states, 2 runs (2 to 31 atoms): 9 to 78 s each on 8 vCPUs (AMD EPYC, Intel Xeon).", "optB88-vdW single point of a molecule in the DFT code, with a search for lower electronic states, 2 runs (2 to 31 atoms): 10 to 79 s each on 8 vCPUs (AMD EPYC, Intel Xeon).", "RPBE single point of a molecule in the DFT code, with a search for lower electronic states, 2 runs (2 to 31 atoms): 5 to 47 s each on 8 vCPUs (AMD EPYC, Intel Xeon).", "rev-vdW-DF2 single point, with a search for lower electronic states (168 atoms): 478 s on 16 vCPUs (AMD EPYC).", "optB88-vdW single point, with a search for lower electronic states (168 atoms): 664 s on 16 vCPUs (Intel Xeon).", "RPBE single point, with a search for lower electronic states (168 atoms): 720 s on 16 vCPUs (Intel Xeon).", "rev-vdW-DF2 single points on 6 structures in the DFT code, with a search for lower electronic states (170 atoms): 9,156 s on 16 vCPUs (Intel Xeon).", "optB88-vdW single points on 6 structures in the DFT code, with a search for lower electronic states (170 atoms): 2,842 s on 16 vCPUs (AMD EPYC).", "RPBE single points on 6 structures in the DFT code, with a search for lower electronic states (170 atoms): 6,881 s on 16 vCPUs (Intel Xeon).", "r²SCAN+rVV10 force constants by finite differences in the DFT code, 14 runs (139 to 170 atoms): 578 to 16,603 s each on 16 vCPUs (AMD EPYC, Intel Xeon).", "r²SCAN+rVV10 force constants by finite differences in the DFT code, 2 runs (2 to 31 atoms): 29 to 6,661 s each on 8 vCPUs (AMD EPYC, Intel Xeon)."]}